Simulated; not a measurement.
{"formula": "Mn2Pt4Cu3", "space_group": "C2/m", "property": "electric field gradients and quadrupole couplings", "method": {"name": "r²SCAN", "program": "dft", "known_error": "These runs use the DFT code's usual PAW data, as the ground state did."}, "notes": ["The gradients are for atoms at rest. Vzz is the tensor's principal value of largest size. A coupling is the size of eQVzz/h, for the isotope's tabulated quadrupole moment Q (Stone, IAEA, INDC(NDS)-0833, 2021). A site's number counts its element's sites in the structure's order.", "Spin–orbit coupling is left out, which can move the gradients at and beside Pt. In our tests it moved some heavy elements' by next to nothing, and Bi's in Bi₂Se₃ by over half.", "At Mn, Cu1 and Cu2, a coarser mesh of k-points may change the gradient by up to a quarter, or by 0.04 × 10²¹ V/m² where it is small.", "The gradients are those of the magnetic state, whose order, uneven filling of the orbitals or slight distortion can give a site a gradient or an asymmetry that the structure's symmetry forbids. Where it makes a site's atoms differ, the largest is given. An NQR line leaves out the hyperfine field of that order, which would split it.", "The remaining notes are on the crystal's structure and ground state.", "r²SCAN can give a metal moments that are too large, or that the real one lacks, and can choose the wrong order."], "caution": "Some of these results are doubtful; see the notes after them.", "values": {"sites": {"Mn": {"Vzz_1e21_V_per_m2": 2.38, "asymmetry": 0.81, "isotope": "55Mn", "quadrupole_coupling_size_MHz": 19.0, "highest_NQR_line_MHz": 5.18}, "Pt1": {"Vzz_1e21_V_per_m2": 4.06, "asymmetry": 0.95, "Vzz_axis": "at 29° to its shortest bond (to Cu)"}, "Pt2": {"Vzz_1e21_V_per_m2": 10.0, "asymmetry": 0.02, "Vzz_axis": "at 47° to its shortest bond (to Mn)"}, "Cu1": {"Vzz_1e21_V_per_m2": -1.96, "asymmetry": 0.12, "isotope": "63Cu", "quadrupole_coupling_size_MHz": 10.4, "highest_NQR_line_MHz": 5.23}, "Cu2": {"Vzz_1e21_V_per_m2": 1.42, "asymmetry": 0.55, "isotope": "63Cu", "quadrupole_coupling_size_MHz": 7.55, "highest_NQR_line_MHz": 3.96}}}, "structure": {"cell": {"a": 8.367, "b": 3.87, "c": 8.061, "beta": 107.08}, "sites": [["Mn", "4i", 0.3286, 0, 0.7763], ["Pt", "4i", 0.011, 0, 0.3374], ["Pt", "4i", 0.3353, 0, 0.1126], ["Cu", "2a", 0, 0, 0], ["Cu", "4i", 0.3383, 0, 0.4485]], "relaxed_in": "r²SCAN", "starting_structure": "a calculated one from the Alexandria database"}, "ground_state": {"method": "r²SCAN", "program": "dft", "energy_above_hull_meV_per_atom": 33, "magnetic_order": "antiferromagnetic"}, "notes_on_the_results": {"notes": ["At Pt1, a coarser mesh of k-points changes the gradient by 7%.", "By Löwdin's projections in the DFT code, Pt1's d orbitals hold 9.17 electrons, and dxy + dx²−y² − (dxz + dyz)/2 − dz² is −0.04, with z along the axis of Vzz; Pt2's d orbitals hold 9.14 electrons, and dxy + dx²−y² − (dxz + dyz)/2 − dz² is −0.08, with z along the axis of Vzz. These counts move charge from anions to cations, so they compare only between sites with like neighbours, and to about 0.03 electron. A positive imbalance makes Vzz more positive, but uneven p orbitals, which aren't counted, often outweigh it.", "The gradient at Pt1 and Pt2 is what is left of large parts that cancel.", "We haven't compared a gradient at Pt1 and Pt2 with measurement, so the known error doesn't cover it.", "Where the asymmetry is near 1, Vzz's sign and axis say little."]}, "run_times": {"this_property": ["r²SCAN single point with electric field gradients (18 atoms, 864 k-points, spin-polarised): 3.0 min on 16 vCPUs (Intel Xeon).", "r²SCAN single point with electric field gradients on a coarser k-mesh as a check (18 atoms, 405 k-points, spin-polarised): 3.4 min on 16 vCPUs (Intel Xeon).", "r²SCAN single point (18 atoms, 405 k-points, spin-polarised): 74 s on 16 vCPUs (AMD EPYC).", "Together these used 2.0 vCPU-hours."]}}